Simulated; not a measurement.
{"formula": "CaMn2As2", "space_group": "I4/mmm", "property": "band gap and magnetic moments under pressure", "method": {"name": "r²SCAN, from cells of slightly less and more volume with the shape and atoms relaxed, at 0 K", "program": "dft", "known_error": "In our tests of r²SCAN on nine mostly stiff crystals without moments, the gap's dE/d ln V was on average 1.0 eV from the measured one and its dE/dP 7 meV per GPa, though a soft crystal's error per GPa can be many times that, and those tests say nothing of a magnet's slopes."}, "notes": ["The remaining notes are on the crystal's structure and ground state.", "r²SCAN can choose the wrong magnetic order, or give one to a crystal that really has none."], "caution": "Some of these results are doubtful; see the notes after them.", "structure": {"cell": {"a": 4.005, "c": 12.754}, "sites": [["Ca", "2a", 0, 0, 0], ["Mn", "4d", 0, 0.5, 0.25], ["As", "4e", 0, 0, 0.3704]], "relaxed_in": "r²SCAN", "starting_structure": "a calculated one from the Alexandria database"}, "values": {"gap_slope_with_pressure_meV_per_GPa": -46.5, "gap_slope_with_log_volume_eV": 2.38, "least_direct_gap_slope_with_log_volume_eV": 1.32, "log_moment_slope_with_log_volume": 0.38, "hydrostatic_bulk_modulus_GPa": 51.3}, "ground_state": {"method": "r²SCAN", "program": "dft", "energy_above_hull_meV_per_atom": 84, "band_gap_eV": 0.3, "magnetic_order": "antiferromagnetic"}, "notes_on_the_results": {"notes": ["With 1% less and more volume (steps of 0.01 in ln V), and the shape and atoms relaxed, in the same magnetic order, the pressure changes by +0.52 and −0.50 GPa, which is a bulk modulus of 51.3 GPa. Each 1% of volume changes a by 0.29% and c by 0.43%.", "The r²SCAN gap changes by −24 meV when squeezed and by +24 meV when stretched, so dE/d ln V is 2.38 eV and dE/dP is −46.5 meV per GPa.", "The least direct gap changes by −13 meV when squeezed and by +13 meV when stretched, so its dE/d ln V is 1.32 eV and its dE/dP is −25.7 meV per GPa.", "The integral of the spin density's size, which is 1.71 μB per atom, changes by −0.39% when squeezed and by +0.38% when stretched, so d ln m/d ln V is 0.38.", "In this method a strain lowers the structure's energy, so it is mechanically unstable, and these results are for it with its symmetry kept.", "The remaining notes are on the crystal's structure and ground state.", "The crystal lies 84 meV per atom above another structure of this formula, one from the Materials Project in space group P-3m1.", "Calculated moments can open a gap as narrow as this crystal's in one that is really a metal, as r²SCAN's do in TaSe₂, though a real gap may also be wider."]}, "run_times": {"this_property": ["r²SCAN relaxation in a fixed cell, 5 runs (5 atoms, 400 k-points, spin-polarised): from 17 s (1 step) to 27 s (3 steps) on 4 vCPUs (AMD EPYC), summing to 1.8 min.", "r²SCAN single point with band energies, 3 runs (5 atoms, 400 k-points, bands at 129 k-points, spin-polarised): 35 to 36 s each on 4 vCPUs (AMD EPYC), summing to 1.8 min.", "Together these used 14 vCPU-minutes."]}}